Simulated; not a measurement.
{"what": "Modifying a surface, as before an etch: N replaced by 3 F, on bare NbN(100)", "coverage": "2 exchanges in the cell, which is 2.6 per nm², or 1/4 for each (1×1) cell of the unreconstructed face", "series": "The coverage changes, through 1, 2, 4, 6 and 8 in the cell.", "method": "Plane-wave PAW DFT in our DFT code, with a smooth cutoff centred on 570 eV, a shifted 4×4 mesh, a dipole correction, and Gaussian smearing of 0.2 eV, extrapolated to zero. Slabs and gases were relaxed in r²SCAN+rVV10. RPBE and rev-vdW-DF2 are single points on the r²SCAN+rVV10 structures and lattice, and of those only rev-vdW-DF2 has dispersion. The cell keeps the untreated lattice, so a modified layer can be strained. Energies have no zero-point, thermal or spin–orbit terms, and none is a barrier. Each slab's energy had a search for lower electronic states, spin-polarised ones included. Each gas is the lowest of a few shapes, in each functional's own lowest spin, which needn't be the measured ground state.", "starting_surface": "Nb₃₂N₃₂, over 77.5 Å². The slab was cut from the bulk crystal, with 4 atomic layers. The lowest 2 are held at the bulk's places.", "search": "Basin hopping with short anneals, on the learned potentials PET-MAD-XS and PET-MAD-S (1.6), which have no spin, tried 8,070 structures, with the added atoms on the surface, in its bonds and beneath it. The lowest structures on like materials, at a neighbouring coverage (after a further search) and with other added elements were also tried here, first on a learned potential. The structure shown was missed by this coverage's own search, and found by a further search from a neighbouring coverage's lowest. The surface's own atoms could move, but none was added or lost beyond the exchange, which fixes only the net composition. A structure didn't count if a molecule had come off, if two like added atoms had bonded, if one lay among the held atoms, or if it stood over 6 Å above the starting top. DFT calculated 19 of them and relaxed 8, with PET-MAD-S choosing the optimiser's steps. DFT ranked them without spin, apart from the few that had a search for lower states. The lowest in this cell needn't be the real surface's form, nor one that it can reach.", "known_errors": "This surface's values haven't been checked against measurements. On elemental metals, r²SCAN+rVV10 overbound 14 measured adatoms by a mean 12% of their bonds (0.41 eV), and RPBE erred by 5%. Against nine measured enthalpies of reactions among main-group gases, the bare electronic energies were off by a mean 2% (0.16 eV) in r²SCAN+rVV10, 8% in RPBE, 5% in rev-vdW-DF2 and 2% in HSE06. Against four of tungsten's fluorides, which also lack spin–orbit coupling, r²SCAN+rVV10 overbound by a mean 7% (0.9 eV). Removal energies haven't been checked against measurements, and aren't etch rates. They can jump by several eV between coverages, with how well the hole heals. Of about 1,600 whose remaining atoms another calculation also reached, a fifth were over 10% lower with the rest in its lowest known form. RPBE's removal energies can be far below the others'. In one test each on Si, TiN and HfO₂, relaxing the slabs in RPBE at its own volume raised them by 1, 5 and 19% (up to 0.65 eV), which closed under a fifth of that difference. A second search, twice as hard and from another seed, ended over 0.05 eV a cell above or below the first in 3 of 78 plain overlayers, and in 33 of 76 rebuilt layers. Those 33 differed by a median 3% of the mean reaction energy (0.04 eV), and four by over 10%. On the same structures and one k-point, VASP differed from our DFT code by a mean 0.7% in both 173 reaction energies (0.01 eV) and 100 removal energies (0.03 eV).", "doubts": ["Some of these results are doubtful; see the notes after them."], "lowest_structure_in_r²SCAN+rVV10": "The added atoms lie on the surface, and break none of its back bonds.", "reaction_energies_eV (negative is downhill)": [{"reaction": "N(surface) + 3 HF(g) → 3 F(surface) + NH₃(g)", "mean_from_the_starting_surface": {"r²SCAN+rVV10": -4.2, "RPBE": -3.36, "rev-vdW-DF2": -3.47}, "methods_on_its_sign": "they agree", "mean_from_1_to_2_in_the_cell": {"r²SCAN+rVV10": -4.1, "RPBE": -3.19, "rev-vdW-DF2": -3.47}}, {"reaction": "N(surface) + 3/2 F₂(g) → 3 F(surface) + 1/2 N₂(g)", "mean_from_the_starting_surface": {"r²SCAN+rVV10": -11.64, "RPBE": -10.65, "rev-vdW-DF2": -10.76}, "methods_on_its_sign": "they agree"}], "taking_off_an_atom": {"about": "The energy to take one atom of the surface into the gas, alone or with ligands from within 5 Å. PET-MAD-S ranked up to 12 unlike atoms that have enough within that reach, mostly with only their own and the nearest others, and DFT relaxed what the easiest of those left behind. That had no further search, so each value is an upper bound on its reaction's energy in this cell. A lone atom was taken from a modified site. Bonds and moves are net changes, since a like atom can drop into the hole. Only these products were tried.", "from_this_surface": [{"leaves_as": "NbF(g)", "its_unpaired_electrons_in_r²SCAN+rVV10": 4, "energy_eV": {"r²SCAN+rVV10": 7.73, "RPBE": 6.5, "rev-vdW-DF2": 8.14}, "methods_on_the_sign": "they agree", "bonds_cut": {"Nb–N": 5}, "its_ligands": "It had 1 of its 1 ligand already.", "atoms_tried": 3, "largest_move_of_the_rest_Å": 0.15}, {"leaves_as": "NbF₅(g)", "its_unpaired_electrons_in_r²SCAN+rVV10": 0, "energy_eV": {"r²SCAN+rVV10": 4.73, "RPBE": 2.44, "rev-vdW-DF2": 4.28}, "methods_on_the_sign": "they agree", "bonds_cut": {"Nb–N": 5, "Nb–F": 4}, "its_ligands": "It had 1 of its 5 ligands, and took 4 from other atoms.", "atoms_tried": 3, "largest_move_of_the_rest_Å": 0.28}, {"leaves_as": "NF₃(g)", "its_unpaired_electrons_in_r²SCAN+rVV10": 0, "energy_eV": {"r²SCAN+rVV10": 14.05, "RPBE": 11.79, "rev-vdW-DF2": 13.11}, "methods_on_the_sign": "they agree", "bonds_cut": {"Nb–N": 5, "Nb–F": 3}, "its_ligands": "It had none of its 3 ligands, and took 3 from other atoms.", "atoms_tried": 3, "largest_move_of_the_rest_Å": 0.25}], "from_the_starting_surface": [{"leaves_as": "Nb(g)", "its_unpaired_electrons_in_r²SCAN+rVV10": 5, "energy_eV": {"r²SCAN+rVV10": 8.64, "RPBE": 7.92, "rev-vdW-DF2": 9.38}, "methods_on_the_sign": "they agree", "bonds_cut": {"Nb–N": 5}, "atoms_tried": 1, "largest_move_of_the_rest_Å": 0.2}]}, "the_modified_layer": {"about": "All in r²SCAN+rVV10, as means over each group. For the surface's own atoms, two numbers are the values before and after the modification. Bonds are judged by distance. A back bond joins two of the starting surface's atoms, other than H and terminal groups, and counts as broken once it's 25% longer or another atom has gone into it. ICOHP (more negative for a stronger covalent bond, and not a bond energy) and the bond order ICOBI come from our DFT code's own, still provisional projection, and compare only between bonds of the same elements. Bader's charges are left out where their basins are in doubt. Löwdin's depend on the projection, and show only trends.", "added_atoms": [{"atoms": "6 F, bonded to 1 Nb", "height_over_those_Å": 1.87, "Bader_charge_e": -0.62, "Löwdin_charge_e": -0.37, "F–Nb": {"length_Å": 1.869, "ICOHP_eV": -6.69, "ICOBI": 0.84}}], "lowest_and_highest_added_atom_over_the_starting_top_Å": [1.75, 1.76], "mean_distance_to_the_nearest_like_added_atom_Å": {"F": 3.11}, "the_surface's_atoms": [{"atoms": "6 Nb, bonded to 1 F of the added atoms", "rise_Å": 0.19, "Bader_charge_e": [1.81, 2.32], "change_of_Löwdin_charge_e": 0.35, "back_bonds_an_atom": {"before": 5.0, "kept": 5.0}, "kept_back_bonds": {"to": "N", "length_Å": [2.19, 2.202], "ICOHP_eV": [-3.76, -3.59], "ICOBI": [0.57, 0.519]}}], "broken_back_bonds_in_the_cell": 0}, "levels_eV": {"work_function_before_and_after": {"r²SCAN+rVV10": [3.18, 6.4], "RPBE": [3.0, 6.14], "rev-vdW-DF2": [3.56, 6.51]}, "its_change": {"r²SCAN+rVV10": 3.22, "RPBE": 3.14, "rev-vdW-DF2": 2.95}}, "other_structures": {"others_that_r²SCAN+rVV10_relaxed_to_within_0.01_to_0.2_eV_a_cell": 0, "some_with_other_sites_or_bonds (which needn't be the next lowest)": [{"r²SCAN+rVV10_energy_above_this_one_eV_a_cell": 0.8, "added_atoms": "5 F bonded to 1 Nb; 1 F bonded to 2 Nb. Broken bonds of the surface's own: 0."}, {"r²SCAN+rVV10_energy_above_this_one_eV_a_cell": 2.48, "added_atoms": "4 F bonded to 2 Nb; 2 F bonded to 1 Nb. Broken bonds of the surface's own: 1."}]}, "structure": {"about": "Relaxed in r²SCAN+rVV10, in Cartesian Å, and without its 32 deepest atoms.", "cell": [[8.805, 0.0, 0.0], [0.0, 8.805, 0.0], [0.0, 0.0, 26.0]], "added": ["F 8.80 4.40 10.51", "F 4.40 8.80 10.51", "F 6.60 6.60 10.51", "F 2.20 6.60 10.51", "F 6.60 2.19 10.51", "F 2.20 2.19 10.51"], "others": ["Nb 8.80 4.39 8.66", "Nb 4.40 8.80 8.66", "Nb 6.61 6.61 8.63", "Nb 2.21 2.20 8.63", "Nb 6.59 2.19 8.63", "Nb 2.18 6.59 8.63", "N 8.80 6.59 8.57", "N 4.40 2.19 8.57", "N 2.19 4.40 8.56", "N 6.60 8.80 8.56", "N 2.21 8.80 8.56", "N 6.61 4.40 8.56", "N 8.80 2.20 8.55", "N 4.40 6.61 8.55", "Nb 0.00 0.00 8.44", "Nb 4.40 4.40 8.44", "N 8.80 4.40 6.45", "N 4.40 8.80 6.45", "N 6.60 6.60 6.43", "N 2.20 6.60 6.43", "N 2.20 2.20 6.43", "N 6.60 2.20 6.43", "Nb 8.80 6.77 6.40", "Nb 4.40 2.36 6.40", "Nb 6.77 8.80 6.39", "Nb 2.36 4.40 6.39", "Nb 8.80 2.04 6.39", "Nb 4.40 6.44 6.39", "Nb 6.44 4.40 6.39", "Nb 2.04 8.80 6.39"]}, "notes_on_the_results": {"doubts": ["In r²SCAN+rVV10 the work function of the slab's held back has moved by -0.22 eV (6%), so the slab is thin for this layer."]}, "run_times": ["r²SCAN+rVV10 relaxation of the starting surface in our DFT code, with other functionals' single points (64 atoms): 2,398 s on 16 vCPUs (Intel Xeon).", "r²SCAN+rVV10 relaxations of a gas in our DFT code, with other functionals' single points, 8 runs (1 to 6 atoms): 56 to 2,282 s each on 8 vCPUs (AMD EPYC, AMD EPYC 9755).", "relaxations with the treatment undone, on the learned potential PET-MAD-S (1.6): 49 s on 32 vCPUs (AMD EPYC 9755).", "r²SCAN+rVV10 relaxations of the surfaces that products leave behind, in our DFT code, with other functionals' single points, 2 runs (63 to 64 atoms): 1,122 to 3,351 s each on 32 vCPUs (Intel Xeon 6975P-C).", "basin hopping on the learned potentials PET-MAD-XS and PET-MAD-S (1.6), 3 runs (68 atoms): 719 to 916 s each on 16 vCPUs (AMD EPYC, Intel Xeon).", "r²SCAN+rVV10 relaxations of a coverage's candidates in our DFT code, with other functionals' single points, 2 runs (68 atoms): 1,185 to 4,305 s each on 32 vCPUs (AMD EPYC 9755, Intel Xeon 6975P-C).", "relaxations with a learned potential, and not DFT, 3 runs (68 atoms): 1 to 2 s each on one shared H100.", "a look for atoms to remove, on the learned potential PET-MAD-S (1.6): 37 s on 32 vCPUs (AMD EPYC 9755)."]}